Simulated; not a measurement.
{"formula": "Zr3Br4Cl2", "space_group": "P3m1", "property": "Bader charges", "method": {"name": "r²SCAN+rVV10, with Bader's analysis of the density", "program": "our DFT code", "known_error": "In our tests on over 100 crystals, our DFT code's and VASP's mean charges of an element differed by 0.01 e in the median, and by about 0.3 e at most, in perchlorates, where our DFT code's match a calculation with all the electrons."}, "notes": ["Sites are numbered by element in the order of the structure's list, and are given only where an element's atoms differ by 0.05 e or more.", "A Bader charge is not an oxidation state: in a salt it's usually smaller, and in an alloy it also counts how the atoms share the space.", "Our own script averages the atoms' charges, and gives any maximum of the density on a bond between two like atoms of a non-metal or metalloid to those atoms."], "caution": "The crystal's structure or ground state is in some doubt; see the notes after the results.", "structure": {"cell": {"a": 3.487, "c": 20.779}, "sites": [["Zr", "1a", 0, 0, 0], ["Zr", "1a", 0, 0, 0.3449], ["Zr", "1b", "1/3", "2/3", 0.6658], ["Br", "1a", 0, 0, 0.5768], ["Br", "1a", 0, 0, 0.7548], ["Br", "1b", "1/3", "2/3", 0.089], ["Br", "1b", "1/3", "2/3", 0.911], ["Cl", "1b", "1/3", "2/3", 0.2643], ["Cl", "1b", "1/3", "2/3", 0.4255]], "relaxed_in": "r²SCAN+rVV10", "starting_structure": "a calculated one from the Alexandria database"}, "values": {"mean_charges_e": {"Zr": 1.38, "Br": -0.67, "Cl": -0.74}, "charges_of_unlike_sites_e": {"Zr1": 1.34, "Zr2": 1.47, "Zr3": 1.34}, "mean_basin_volumes_Å3": {"Zr": 16.4, "Br": 28.9, "Cl": 26.3}}, "ground_state": {"method": "r²SCAN+rVV10", "program": "our DFT code", "energy_above_hull_meV_per_atom": 15, "magnetic_order": "none"}, "notes_on_the_results": {"notes": ["The remaining notes are on the crystal's structure and ground state.", "At its size, the gap in r²SCAN+rVV10 is typically 20 to 40% too narrow, by our tests, and can be under half the real one."]}, "run_times": {"this_property": ["Our DFT code, r²SCAN+rVV10 single point with Bader charges (9 atoms, 225 k-points): 19 s on 4 vCPUs (AMD EPYC)."]}}